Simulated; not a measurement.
{"property": "binding energies and charge levels of a defect pair", "host": "wurtzite GaN", "formula": "GaN", "space_group": "P6_3mc", "defect": "Al on a site of Ga next to an interstitial F", "symbol": "Al_Ga–F_i", "method": "The defects' values and the gaps are calculated by DFT, and not measured. The main ones are the hybrid HSE06's, with r²SCAN's beside them where those were obtained. The program is the DFT code, a plane-wave PAW code, at 420 eV, with one mean-value k-point in each supercell. In every functional the cell is held at r²SCAN's lattice, and the host's sites and the distances between them are r²SCAN's. At each charge r²SCAN relaxed many starts in the small cell (sites, bonds made or broken, spins and random moves), and the best of those in the main cell. HSE06 then relaxed the best few at the charges that might be stable, with further starts where a carrier might settle on one atom. Charged cells have Kumagai and Oba's correction (Phys. Rev. B 89, 195205), by our own code, with the static permittivity. Band edges are the perfect crystal's in the same functional, a hybrid's from a coarse mesh plus r²SCAN's change to a fine one, and they aren't shifted to the measured gap. As a check of the size, r²SCAN's lowest structures were relaxed again in the large cell. There is no spin–orbit coupling, dispersion term or vibrational energy. Each run's spin is collinear and fixed. Open shells with no net spin were tried only on dangling bonds in a covalent crystal, or where some moments had turned over by themselves. Holes on separate anions were mostly tried only with parallel spins, so their net spin is undecided.", "known_error": "Against 60 measured levels of pairs, most of them in Si and none a deep one in an oxide, this method's HSE06 missed by 0.09 eV on average and by at most 0.42, so close levels or spins may be in the wrong order, and 14 of the 60 came out metastable or at or beyond a band's edge. Against 18 measured binding energies HSE06 missed by 0.21 eV on average and by at most 0.74, nearly always binding too strongly. Other functionals' values weren't checked against measurements. Levels in wide-gap oxides and nitrides are probably less sure, since they move with the share of exact exchange. The large cell moved about 95% of r²SCAN's levels and bindings by 0.09 eV or less, though it tends to move a layered host's further. Searching 61 defects again, with three times the random moves, found a lower state in HSE06 for 5 of them, by 0.2 to 0.5 eV, and at 7 of 183 stable charges.", "definitions": "The two parts are nearest neighbours of their kinds of site, and an interstitial lies beside its partner or on an atom beside it. A binding energy is the separate parts' energy less the pair's, so it's positive where they attract. At a fixed charge the parts share it in the cheapest way that their counted states allow, which may leave a hole (h⁺) or an electron (e⁻) to the crystal. At a given Fermi level each has its own stable charge, and electrons come and go at that level. A neutral defect is the lowest of its neutral state and its charged ones with their carriers given to the crystal, at the band's edge or self-trapped. Each charge has the lowest sites, shape and spin that were found for it, so a level may join states on unlike sites. Levels are thermodynamic. Stable charges, structures and unlabelled values are HSE06's. A level at or just beyond an edge is of a localised state, and may lie inside the real gap, above all where HSE06's is too narrow. Another functional's values are for the same charges, from its own valence band, and may lie outside its own gap. They're left out where no such state was obtained in it, or its lowest isn't counted. A state isn't counted if a carrier has over 30% of its weight spread on the far half of the atoms, so shallow, hydrogen-like levels are missing, and such a donor or acceptor shows as charged across the gap. Nor is one in which the host breaks down at an extreme charge, by joining its anions with more holes than the parts bring or by further atoms leaving their sites, though most that have a milder charge's shape do count, as do most pairs with v_O at +2. Such states weren't searched in full. A state's energy is its cell's less the perfect cell's, with its electrons exchanged at the valence band's top and no reservoir for its atoms. Its nearest atoms are in Å from its middle. An atom's moment is the spin in its share of the cell, which can be a neighbour's dangling bond's. A small v is a vacancy.", "notes_with_values_in_HSE06_unless_they_name_another_method": ["Some of these results are doubtful; see the notes after them."], "band_gap_eV": {"HSE06": 3.2, "r2SCAN": 2.35}, "binding_energies": {"at_fixed_charge": [{"reaction": "Al_Ga(0) + F_i(+1) → Al_Ga–F_i(+1)", "binding_eV": {"HSE06": 0.3, "r2SCAN": 0.29, "r2SCAN_in_the_large_cell": 0.29}}, {"reaction": "Al_Ga(0) + F_i(-1) → Al_Ga–F_i(-1)", "binding_eV": {"HSE06": 0.34, "r2SCAN": 0.32, "r2SCAN_in_the_large_cell": 0.32}}], "by_fermi_level_in_HSE06": [{"fermi_level": "the valence band's top", "reaction": "Al_Ga(0) + F_i(+1) → Al_Ga–F_i(+1)", "binding_eV": {"HSE06": 0.3}}, {"fermi_level": "mid-gap", "reaction": "Al_Ga(0) + F_i(-1) → Al_Ga–F_i(-1)", "binding_eV": {"HSE06": 0.34}}, {"fermi_level": "the conduction band's bottom", "reaction": "Al_Ga(0) + F_i(-1) → Al_Ga–F_i(-1)", "binding_eV": {"HSE06": 0.34}}], "between_neutral_defects_in_HSE06": {"binding_eV": {"HSE06": 0.34}, "with_their_carriers_in_the_crystal": []}}, "stable_charges_in_HSE06": [1, -1], "charge_transition_levels": [{"transition": "(+1/-1)", "above_valence_band_eV": {"HSE06": 0.71, "r2SCAN": 0.09, "r2SCAN_in_the_large_cell": 0.08}, "below_conduction_band_in_HSE06_eV": 2.49}], "levels_of_metastable_charges_between": [{"transition": "(+1/0)", "above_valence_band_eV": {"HSE06": 0.74, "r2SCAN": 0.03, "r2SCAN_in_the_large_cell": 0.03}, "below_conduction_band_in_HSE06_eV": 2.46}, {"transition": "(0/-1)", "above_valence_band_eV": {"HSE06": 0.68, "r2SCAN": 0.14, "r2SCAN_in_the_large_cell": 0.13}, "below_conduction_band_in_HSE06_eV": 2.52}], "parts_alone": {"Al_Ga": {"stable_charges_in_HSE06": [0], "charge_transition_levels": []}, "F_i": {"stable_charges_in_HSE06": [1, -1], "charge_transition_levels": [{"transition": "(+1/-1)", "above_valence_band_eV": {"HSE06": 0.73, "r2SCAN": 0.1, "r2SCAN_in_the_large_cell": 0.1}, "below_conduction_band_in_HSE06_eV": 2.47}], "levels_of_metastable_charges_between": [{"transition": "(+1/0)", "above_valence_band_eV": {"HSE06": 0.78, "r2SCAN": 0.05, "r2SCAN_in_the_large_cell": 0.05}, "below_conduction_band_in_HSE06_eV": 2.42}, {"transition": "(0/-1)", "above_valence_band_eV": {"HSE06": 0.67, "r2SCAN": 0.16, "r2SCAN_in_the_large_cell": 0.14}, "below_conduction_band_in_HSE06_eV": 2.52}]}}, "states": [{"method": "HSE06", "charge": 1, "stable_for_fermi_levels_eV": [0.0, 0.71], "net_spin_μB": 0, "structure": "One Al lies 0.74 Å from a 4-fold site of Ga, with 1 F at 1.81 Å and 4 N at 1.85 to 2.40 Å. One F lies 0.98 Å from a 4-fold site of N, with 1 N at 1.48 Å and 1 Al at 1.81 Å. Those two atoms are 1.81 Å apart.", "energy_eV": {"HSE06": 2438.845}, "of_which_Kumagai_Oba_correction_eV": 0.173, "nearest_atoms": ["Al -0.16 0.07 -0.89", "F 0.16 -0.07 0.89", "N -0.18 0.09 2.32", "N -1.77 -0.84 -0.88", "N -0.17 1.92 -0.88", "N 1.46 -0.86 -0.95", "Ga 1.55 -0.91 2.62", "N -0.17 0.08 -3.29", "Ga -0.17 2.04 2.56"], "next_state_found": {"method": "HSE06", "higher_by_eV": {"HSE06": 0.2}, "net_spin_μB": 0, "structure": "One F lies 0.97 Å from a 4-fold site of N, with 1 N at 1.48 Å and 1 Ga at 1.95 Å. One Al lies on a 4-fold site of Ga, with 4 N at 1.86 to 1.95 Å and 1 F at 2.17 Å. Those two atoms are 2.17 Å apart. Of the host's other atoms, these have drawn apart: N–Ga from 1.95 to 3.27 Å."}}, {"method": "HSE06", "charge": 0, "stable_for_fermi_levels_eV": null, "net_spin_μB": 1, "structure": "One Al lies 0.49 Å from a 4-fold site of Ga, with 1 F at 1.71 Å and 3 N at 1.87 to 1.88 Å. One F lies between the sites, with 1 Al at 1.71 Å, 5 N at 2.10 to 2.54 Å and 4 Ga at 2.41 to 2.43 Å. Those two atoms are 1.71 Å apart. Its largest moments, in μB, are 0.79 on N.", "energy_eV": {"HSE06": 2439.586}, "of_which_Kumagai_Oba_correction_eV": 0}, {"method": "HSE06", "charge": -1, "stable_for_fermi_levels_eV": [0.71, 3.2], "net_spin_μB": 0, "structure": "One F lies between the sites, with 1 Al at 1.81 Å, 4 Ga at 2.00 to 2.57 Å and 6 N at 2.27 to 2.44 Å. One Al lies on a 4-fold site of Ga, with 1 F at 1.81 Å and 4 N at 1.95 to 1.97 Å. Those two atoms are 1.81 Å apart.", "energy_eV": {"HSE06": 2440.267}, "of_which_Kumagai_Oba_correction_eV": 0.156, "nearest_atoms": ["F 0.00 0.83 0.35", "Al 0.00 -0.83 -0.35", "N 0.00 -2.68 -0.99", "N 1.64 -0.07 -1.09", "N -1.65 -0.07 -1.09", "N 0.00 -1.05 1.61", "Ga 1.58 1.81 -0.39", "Ga -1.58 1.81 -0.39", "N -1.67 1.86 1.62", "N 1.67 1.87 1.62", "N 0.00 2.81 -1.08", "Ga -1.58 -0.02 2.19", "Ga 1.58 -0.02 2.19", "Ga 0.00 2.73 2.19"], "next_state_found": {"method": "HSE06", "higher_by_eV": {"HSE06": 0.4}, "net_spin_μB": 0, "structure": "One F lies between the sites, with 5 Ga at 1.97 to 2.56 Å, 6 N at 2.30 to 2.42 Å and 1 Al at 2.55 Å. One Al lies on a 4-fold site of Ga, with 4 N at 1.91 to 1.92 Å. Those two atoms are 2.55 Å apart."}}], "search": {"charges_tried": [-3, -2, -1, 0, 1, 2, 3], "r2SCAN_relaxations_in_the_small_cell": 368, "r2SCAN_relaxations_in_the_main_cell": 26, "HSE06_relaxations": 20}, "host_crystal": {"lattice": "relaxed in r²SCAN", "primitive_cell_Å": ["3.1830 0.0000 0.0000", "-1.5915 2.7566 0.0000", "0.0000 0.0000 5.1833"], "atoms_Å": ["Ga 0.0000 1.8377 0.0001", "Ga 1.5915 0.9189 2.5917", "N 0.0000 1.8377 1.9530", "N 1.5915 0.9189 4.5447"], "static_permittivity_in_r2SCAN_xx_yy_zz": [9.6, 9.6, 10.6], "supercells": {"small": {"atoms": 72, "nearest_image_Å": 9.9}, "main": {"atoms": 156, "nearest_image_Å": 12.6, "matrix": [[3, -1, 1], [-2, -3, 2], [1, -2, -2]], "k_point": [0.23, 0.27, 0.25]}, "large": {"atoms": 312, "nearest_image_Å": 16.4}}}, "notes_on_the_results": {"notes_with_values_in_HSE06_unless_they_name_another_method": ["In r²SCAN, at some Fermi levels, the atoms of Al_Ga–F_i are lower as another defect of charge +2, which isn't counted. There: One F lies 0.30 Å from a 4-fold site of N, with 3 Ga at 2.07 to 2.15 Å, 1 Al at 2.58 Å and 1 N at 2.63 Å. One Al lies 0.38 Å from a 4-fold site of Ga, with 4 N at 1.82 to 1.89 Å. One N lies 0.89 Å from a 4-fold site of N, with 1 N at 1.38 Å, 1 Al at 1.83 Å and 1 Ga at 1.87 Å. Of the host's other atoms, these have drawn apart: Ga–N from 1.95 to 2.86 Å. Its largest moments, in μB, are 0.61 on N and 0.20 on N.", "In r²SCAN, at some Fermi levels, the atoms of F_i are lower as another defect of charge +2, which isn't counted. There: One N lies between the sites, with 1 N at 1.38 Å and 2 Ga at 1.82 to 2.11 Å. One F lies 0.53 Å from a 4-fold site of N, with 4 Ga at 2.00 to 2.55 Å and 1 N at 2.40 Å. Those two atoms are 2.40 Å apart. Of the host's other atoms, these have drawn apart: N–Ga from 1.95 to 2.65 Å. Its largest moments, in μB, are 0.63 on N and 0.22 on N."]}, "run_times": ["search of many r²SCAN relaxations, four at a time, in the small cell, 10 runs (72 to 73 atoms): 640 to 1,292 s each on 16 vCPUs (AMD EPYC).", "r²SCAN relaxation, in the main cell, 27 runs: 49 to 409 s each on 8 vCPUs (AMD EPYC, Intel Xeon).", "HSE06 band edges, in the primitive cell (4 atoms): 11 s on 32 vCPUs (AMD EPYC).", "r²SCAN band edges, in the primitive cell, 2 runs (4 atoms): 6 to 9 s each on 32 vCPUs (AMD EPYC).", "HSE06 relaxation, in the main cell, 21 runs: 6 to 33 s each on one H100.", "r²SCAN relaxation, in the large cell: 58 s on 32 vCPUs (AMD EPYC).", "r²SCAN relaxation, in the large cell, 3 runs: 6 to 10 s each on one H100."]}